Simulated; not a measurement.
{"formula": "CsCdP3O9", "space_group": "Pnma", "property": "point defect", "of": {"defect": "O vacancy", "site": ["O", "4c", 0.3553, 0.25, 0.5681]}, "method": {"name": "DD-RSH-CAM supercell at one k-point, with the atoms held where r²SCAN left them after a search in PBEsol, and corrected for its size", "program": "VASP 6.6.1, with our DFT code for the band gap and the permittivities, and pydefect 0.10.1 for the correction", "known_error": "Seven anion vacancies' levels were 0.2 eV from measured ones on average."}, "notes": ["VASP then ran DD-RSH-CAM on four of the defect's structures and on the perfect cell, with the atoms held. Those are the states that were stable in r²SCAN or might become so, and the hybrid hasn't tested any other charge. The valence-band top is the perfect cell's highest level, moved by r²SCAN's step from its k-point to the true top, and the gap of 9.6 eV is DD-RSH-CAM's by our DFT code. DD-RSH-CAM's share of exact exchange falls from 100% at short range to 42% at long range, which is the inverse of the crystal's electronic permittivity, and is half way between at 0.4 Å.", "Only the nearest neighbours are listed, so longer bonds may be left out.", "In our tests on nine oxides of Zn, Cd or main-group metals, DD-RSH-CAM's gap was always wider than the measured one, by 0.7 eV on average. So this gap may be too wide, and levels may lie nearer one edge or both than is given.", "The remaining notes are on the crystal's structure and ground state.", "The gap in r²SCAN is typically 20 to 30% too narrow, by our tests."], "caution": "Some of these results are doubtful; see the notes after them.", "values": {"host_band_gap_eV": 9.56, "stable_charges": [2, 0], "further_charges_may_be_stable": true, "transition_levels": [{"charges": "+2/0", "above_valence_band_eV": 4.33, "below_conduction_band_eV": 5.22}]}, "structure": {"cell": {"a": 9.622, "b": 7.533, "c": 12.69}, "sites": [["Cs", "4c", 0.1141, 0.25, 0.0838], ["Cd", "4c", 0.4857, 0.25, 0.7212], ["P", "4c", 0.2042, 0.25, 0.5412], ["P", "8d", 0.2479, 0.0517, 0.3506], ["O", "4c", 0.0966, 0.25, 0.6237], ["O", "4c", 0.293, 0.25, 0.3159], ["O", "4c", 0.3553, 0.25, 0.5681], ["O", "8d", 0.121, 0.049, 0.8679], ["O", "8d", 0.1431, 0.5143, 0.2744], ["O", "8d", 0.1735, 0.0852, 0.4624]], "relaxed_in": "r²SCAN", "starting_structure": "a measured one from the Crystallography Open Database"}, "ground_state": {"method": "r²SCAN", "program": "our DFT code", "energy_above_hull_meV_per_atom": 0, "magnetic_order": "none"}, "notes_on_the_results": {"notes": ["Charges from +2 to 0 were calculated, in a supercell of 112 atoms whose images lie 12.2 Å apart. There, at one mean-value k-point, away from Γ, VASP relaxed about 14 defect structures with PBEsol, and then, with r²SCAN, the best at each charge that the defect held. A relaxation stops, often at its first step in the second functional, once it is predicted to gain under 4 meV more in the first or 8 meV in the second, and that gain is counted. One that runs out of steps may have up to 50 meV left. The size correction (after Kumagai and Oba) uses a static permittivity of 5.2 to 6.8 by axis. Of three sites it is on the one that is lowest at a charge of +2, by 0.28 and 0.98 eV in PBEsol. Its other charges were started only there, and on another site its levels may differ. Of the six sites that O has, only three were calculated.", "As the Fermi level rises through the gap, the defect's charge goes from +2 to 0. (+2/0) lies 4.33 eV above the valence-band top and 5.22 eV below the conduction-band bottom. It takes more than one electron at once, but there the charge +1 lies 0.10 eV higher, so near that a negative U isn't shown. No negative state was found to be stable in the gap.", "Counting from the valence-band top, the study from r²SCAN's energies, in HSE06's gap of 6.4 eV, has (+2/0) at 2.09 eV. That puts (+2/0) 4.33 eV below HSE06's conduction-band bottom.", "At a charge of +2, one O atom nearby moves 2.3 Å, to lie between two empty sites, and then has 1 P at 1.46 Å, while 2 other O atoms move 1.2 to 1.9 Å. At a charge of 0, its nearest P (at first 1.49 Å away) moves about 0.25 Å inwards.", "At a charge of +2, DD-RSH-CAM leaves a force of 2.1 eV/Å, net of any in the perfect cell, on an atom, so that state might gain up to some tenths of an eV by relaxing.", "Where this defect's charge is +2, an atom has left its site, or a carrier lies some way off, so the defect has no clear centre. The size correction's point charge is then put at whichever of several places, among the defect's parts, makes the correction largest. One point charge describes so extended a defect only roughly, so that energy and its levels are less sure.", "At a charge of +2, +1 and 0 at least one starting structure didn't settle, or rearranged the whole cell, and is left out. No run was made at a negative charge, since the search stops where PBEsol shows no level of the defect's own for more electrons, so such a state isn't ruled out.", "At +2 the search also started with the cation that has lost its O bonded to another anion nearby. The sites were compared without such starts, which only the reported one had. Where that left a charge with several likely forms, r²SCAN relaxed each, and chose among them. At +1 the hybrid was also run on a form or spin that lay a little higher, and took the lower by its own energies. A lower form that none of the starts leads to isn't ruled out."]}, "run_times": {"this_property": ["Our DFT code, r²SCAN DFPT permittivity and Born charges with their ground state (56 atoms, 12 k-points, further k-points of its own for the field's response): 94 s on 16 vCPUs (Intel Xeon).", "Our DFT code, RPA@r²SCAN dielectric matrix at one q-point with its ground state (56 atoms, 1 k-point, 3,837 empty bands, 100 eV screening cutoff): 6.8 min on 16 vCPUs (Intel Xeon).", "Our DFT code, DD-RSH-CAM single point (56 atoms, 8 k-points): 5.3 min on 32 vCPUs (Intel Xeon).", "Our DFT code, DD-RSH-CAM's screened stand-in single point with band energies (56 atoms, 8 k-points, bands at 1 k-point): 7.4 min on 32 vCPUs (Intel Xeon).", "Our DFT code, r²SCAN single point (56 atoms, 12 k-points): 29 s on 4 vCPUs (AMD EPYC).", "Our DFT code, HSE06 single point with band energies (56 atoms, 8 k-points, bands at 1 k-point): 3.2 min on 32 vCPUs (AMD EPYC).", "Our DFT code, r²SCAN single point with band energies (56 atoms, 24 k-points, bands at 4 k-points): 18 s on 16 vCPUs (AMD EPYC).", "Our DFT code, r²SCAN DFPT Γ-point phonons, permittivity and Born charges with their ground state (56 atoms, 12 k-points, further k-points of its own for the field's response): 4.2 min on 16 vCPUs (AMD EPYC).", "pydefect, finite-size charge corrections, 19 runs: 2 to 5 s each on 4 vCPUs, summing to 66 s.", "Its runs, timed or not, include those on the perfect crystal, and the semilocal search for the defect's structures."]}}